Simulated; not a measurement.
{"series": "Core levels after a step on amorphous HfO₂ with 6.7 OH per nm²: first HfL₄ binds at O–H and loses L as HL; and in this step the grafted group loses L as HL to another O–H", "what_changes": "the ligand L", "about": "These values are gathered from the members' own records, and the series may have further members that aren't given here. A pair of members is compared in the methods that have both. The methods disagree on it if two put it in opposite orders, each by more than any stated margin, and it's otherwise too close to tell if one is within that margin. Signs are counted likewise. A percentage is null where the mean size is within the margin. Agreement between methods doesn't show that they're right.", "quantities": [{"quantity": "Hf 4f7/2 binding energy from the clean face's vacuum level, in eV", "methods_and_checks": ["Plane-wave PAW DFT in VASP 6.6.1, as the difference of total energies with and without a core hole, corrected on a surface for the hole's periodic images. Each functional takes the same structure, which r²SCAN+rVV10 in our DFT code relaxed, mostly from a learned potential's proposal. Each element's binding energies are tied to one measured line, so the functionals' agreement on their size shows little, and it's their changes between members that test them. The runs have a frozen core, and on our test molecules r²SCAN's 2p shifts of Al, Si, P and S were on average 6 to 7% larger than all-electron PySCF's, by up to 0.6 eV, and some metals' were off by as large a share or more. A small shift whose initial- and final-state parts nearly cancel can be off by a larger one. A member with unlike atoms of an element gives the sort that its note names. Unless the quantity names an element, that atom can be of another element from one member to the next, as the one that binds comes first. Outside metals each face has its own zero, its vacuum level, so a change of binding energy between faces includes that of their potentials, and spectra wouldn't show it as it stands. Members can differ in their site and coverage, and their own records have the known errors."], "members": [{"member": "Cl", "note": "4f7/2 of Hf in Cl2Hf, bonded to 2 Cl, and to 4 O of the surface; its sort is unchecked against measurements", "r²SCAN": 21.02, "HSE06": 21.02, "PBEsol": 20.64}, {"member": "NEtMe", "note": "4f7/2 of Hf in C6H16HfN2, bonded to 2 N, and to 3 O of the surface; its own record has a doubt; its sort is unchecked against measurements", "r²SCAN": 20.18, "HSE06": 20.18, "PBEsol": 19.83}, {"member": "NMe₂", "note": "4f7/2 of Hf in C4H12HfN2, bonded to 2 N, and to 4 O of the surface; its sort is unchecked against measurements", "r²SCAN": 20.24, "HSE06": 20.23, "PBEsol": 19.92}], "agreement": {"margin": 0.1, "all methods": {"on_each_member's_sign": {"agree": 3, "disagree": 0}, "on_each_pair's_order": {"agree": 2, "disagree": 0, "too_close_to_tell": 1}}, "HSE06 against r²SCAN": {"on_each_member's_sign": {"agree": 3, "disagree": 0}, "on_each_pair's_order": {"agree": 2, "disagree": 0, "too_close_to_tell": 1}, "mean_difference": -0.00333, "mean_absolute_difference_as_percent_of_the_mean_size": 0.0, "mean_absolute_difference_in_changes_between_members_as_percent_of_their_mean_size": 1.2}, "PBEsol against r²SCAN": {"on_each_member's_sign": {"agree": 3, "disagree": 0}, "on_each_pair's_order": {"agree": 2, "disagree": 0, "too_close_to_tell": 1}, "mean_difference": -0.35, "mean_absolute_difference_as_percent_of_the_mean_size": 1.7, "mean_absolute_difference_in_changes_between_members_as_percent_of_their_mean_size": 7.1}}}, {"quantity": "shift from the substrate's own line, of a surface atom that the species has changed, in eV", "methods_and_checks": ["Plane-wave PAW DFT in VASP 6.6.1, as the difference of total energies with and without a core hole, corrected on a surface for the hole's periodic images. Each functional takes the same structure, which r²SCAN+rVV10 in our DFT code relaxed, mostly from a learned potential's proposal. Each element's binding energies are tied to one measured line, so the functionals' agreement on their size shows little, and it's their changes between members that test them. The runs have a frozen core, and on our test molecules r²SCAN's 2p shifts of Al, Si, P and S were on average 6 to 7% larger than all-electron PySCF's, by up to 0.6 eV, and some metals' were off by as large a share or more. A small shift whose initial- and final-state parts nearly cancel can be off by a larger one. A member with unlike atoms of an element gives the sort that its note names. Unless the quantity names an element, that atom can be of another element from one member to the next, as the one that binds comes first. Outside metals each face has its own zero, its vacuum level, so a change of binding energy between faces includes that of their potentials, and spectra wouldn't show it as it stands. Members can differ in their site and coverage, and their own records have the known errors."], "members": [{"member": "Cl", "note": "1s of surface O bonded to Hf, and to Hf of the species; its sort is unchecked against measurements", "r²SCAN": -0.22, "HSE06": -0.23, "PBEsol": -0.24}, {"member": "NEtMe", "note": "1s of surface O bonded to H and Hf, and to Hf of the species; its own record has a doubt; its sort is unchecked against measurements", "r²SCAN": 1.88, "HSE06": 1.91, "PBEsol": 1.7}, {"member": "NMe₂", "note": "1s of surface O bonded to Hf, and to Hf of the species; its sort is unchecked against measurements", "r²SCAN": -0.26, "HSE06": -0.28, "PBEsol": -0.27}], "agreement": {"margin": 0.1, "all methods": {"on_each_member's_sign": {"agree": 3, "disagree": 0}, "on_each_pair's_order": {"agree": 2, "disagree": 0, "too_close_to_tell": 1}}, "HSE06 against r²SCAN": {"on_each_member's_sign": {"agree": 3, "disagree": 0}, "on_each_pair's_order": {"agree": 2, "disagree": 0, "too_close_to_tell": 1}, "mean_difference": 0.0, "mean_absolute_difference_as_percent_of_the_mean_size": 2.5, "mean_absolute_difference_in_changes_between_members_as_percent_of_their_mean_size": 2.3}, "PBEsol against r²SCAN": {"on_each_member's_sign": {"agree": 3, "disagree": 0}, "on_each_pair's_order": {"agree": 2, "disagree": 0, "too_close_to_tell": 1}, "mean_difference": -0.07, "mean_absolute_difference_as_percent_of_the_mean_size": 8.9, "mean_absolute_difference_in_changes_between_members_as_percent_of_their_mean_size": 7.9}}}, {"quantity": "N 1s binding energy from the clean face's vacuum level, in eV", "methods_and_checks": ["Plane-wave PAW DFT in VASP 6.6.1, as the difference of total energies with and without a core hole, corrected on a surface for the hole's periodic images. Each functional takes the same structure, which r²SCAN+rVV10 in our DFT code relaxed, mostly from a learned potential's proposal. Each element's binding energies are tied to one measured line, so the functionals' agreement on their size shows little, and it's their changes between members that test them. The runs have a frozen core, and on our test molecules r²SCAN's 2p shifts of Al, Si, P and S were on average 6 to 7% larger than all-electron PySCF's, by up to 0.6 eV, and some metals' were off by as large a share or more. A small shift whose initial- and final-state parts nearly cancel can be off by a larger one. A member with unlike atoms of an element gives the sort that its note names. Unless the quantity names an element, that atom can be of another element from one member to the next, as the one that binds comes first. Outside metals each face has its own zero, its vacuum level, so a change of binding energy between faces includes that of their potentials, and spectra wouldn't show it as it stands. Members can differ in their site and coverage, and their own records have the known errors."], "members": [{"member": "NEtMe", "note": "1s of N in C6H16HfN2, bonded to 2 C and Hf; its own record has a doubt; its sort is unchecked against measurements", "r²SCAN": 401.81, "HSE06": 401.85, "PBEsol": 401.96}, {"member": "NMe₂", "note": "1s of N in C4H12HfN2, bonded to 2 C and Hf, and to Hf of the surface; its sort is unchecked against measurements", "r²SCAN": 402.23, "HSE06": 402.34, "PBEsol": 402.39}], "agreement": {"margin": 0.1, "all methods": {"on_each_member's_sign": {"agree": 2, "disagree": 0}, "on_each_pair's_order": {"agree": 1, "disagree": 0}}, "HSE06 against r²SCAN": {"on_each_member's_sign": {"agree": 2, "disagree": 0}, "on_each_pair's_order": {"agree": 1, "disagree": 0}, "mean_difference": 0.075, "mean_absolute_difference_as_percent_of_the_mean_size": 0.0, "mean_absolute_difference_in_changes_between_members_as_percent_of_their_mean_size": 16.7}, "PBEsol against r²SCAN": {"on_each_member's_sign": {"agree": 2, "disagree": 0}, "on_each_pair's_order": {"agree": 1, "disagree": 0}, "mean_difference": 0.155, "mean_absolute_difference_as_percent_of_the_mean_size": 0.0, "mean_absolute_difference_in_changes_between_members_as_percent_of_their_mean_size": 2.4}}}, {"quantity": "C 1s binding energy from the clean face's vacuum level, in eV", "methods_and_checks": ["Plane-wave PAW DFT in VASP 6.6.1, as the difference of total energies with and without a core hole, corrected on a surface for the hole's periodic images. Each functional takes the same structure, which r²SCAN+rVV10 in our DFT code relaxed, mostly from a learned potential's proposal. Each element's binding energies are tied to one measured line, so the functionals' agreement on their size shows little, and it's their changes between members that test them. The runs have a frozen core, and on our test molecules r²SCAN's 2p shifts of Al, Si, P and S were on average 6 to 7% larger than all-electron PySCF's, by up to 0.6 eV, and some metals' were off by as large a share or more. A small shift whose initial- and final-state parts nearly cancel can be off by a larger one. A member with unlike atoms of an element gives the sort that its note names. Unless the quantity names an element, that atom can be of another element from one member to the next, as the one that binds comes first. Outside metals each face has its own zero, its vacuum level, so a change of binding energy between faces includes that of their potentials, and spectra wouldn't show it as it stands. Members can differ in their site and coverage, and their own records have the known errors."], "members": [{"member": "NEtMe", "note": "1s of C in C6H16HfN2, bonded to 3 H and N; its own record has a doubt; its sort is unchecked against measurements", "r²SCAN": 289.86, "HSE06": 289.88, "PBEsol": 289.82}, {"member": "NMe₂", "note": "1s of C in C4H12HfN2, bonded to 3 H and N; its sort is unchecked against measurements", "r²SCAN": 289.62, "HSE06": 289.67, "PBEsol": 289.56}], "agreement": {"margin": 0.1, "all methods": {"on_each_member's_sign": {"agree": 2, "disagree": 0}, "on_each_pair's_order": {"agree": 1, "disagree": 0}}, "HSE06 against r²SCAN": {"on_each_member's_sign": {"agree": 2, "disagree": 0}, "on_each_pair's_order": {"agree": 1, "disagree": 0}, "mean_difference": 0.035, "mean_absolute_difference_as_percent_of_the_mean_size": 0.0, "mean_absolute_difference_in_changes_between_members_as_percent_of_their_mean_size": 12.5}, "PBEsol against r²SCAN": {"on_each_member's_sign": {"agree": 2, "disagree": 0}, "on_each_pair's_order": {"agree": 1, "disagree": 0}, "mean_difference": -0.05, "mean_absolute_difference_as_percent_of_the_mean_size": 0.0, "mean_absolute_difference_in_changes_between_members_as_percent_of_their_mean_size": 8.3}}}]}